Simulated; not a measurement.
{"formula": "SrZnIn", "space_group": "P6_3/mmc", "property": "relaxed structure and formation energy", "method": {"name": "r²SCAN", "program": "dft", "known_error": "On alloys and other crystals with few anions or none in our tests, it missed measured formation enthalpies by 0.05 eV per atom and volumes by 1.5% on average. Its competing phases and elements may have used any of our builds. Put on one zero, their energies agreed within 0.13 meV per atom in nine of ten, but about one magnetic run in fifty ended in another state."}, "notes": ["A learned potential took the relaxation's first steps, and DFT finished it. No distortion of lower symmetry was looked for, except any that an order of spins or orbitals brings, so the crystal may be unstable against one.", "The hull is built from a list of measured and predicted phases of these elements, in the same method. Most of those were relaxed by a learned potential and then loosely by DFT, which in a few left the potential's cell as it was.", "The states at the Fermi level are averaged over about 0.1 eV.", "The formation energy is relative to fcc Sr (ferromagnetic in r²SCAN, unlike the real metal; the moments lower that metal by about 8 meV per Sr atom), hcp Zn and tetragonal In."], "caution": "Some of these results are doubtful; see the notes after them.", "structure": {"cell": {"a": 4.805, "c": 8.262}, "sites": [["Sr", "2a", 0, 0, 0], ["Zn", "2c", "1/3", "2/3", 0.25], ["In", "2d", "1/3", "2/3", 0.75]], "relaxed_in": "r²SCAN", "before_relaxation": {"source": "a calculated one from the Alexandria database", "space_group": "P6_3/mmc", "cell": {"a": 4.871, "c": 8.142}, "sites": [["Sr", "2a", 0, 0, 0], ["Zn", "2c", "1/3", "2/3", 0.25], ["In", "2d", "1/3", "2/3", 0.75]]}}, "values": {"formation_energy_eV_per_atom": -0.424, "energy_above_hull_meV_per_atom": 30, "cohesive_energy_eV_per_atom": 2.31, "band_gap_eV": 0.0, "states_at_fermi_level_per_eV_per_atom": 0.51, "unenhanced_sommerfeld_coefficient_mJ_per_K2_per_mol_of_atoms": 1.21, "density_g_per_cm3": 5.38, "volume_Å3_per_atom": 27.54, "magnetic_order": "none", "dimensions_of_bonding": 3, "is_polar": false, "nearest_neighbours_Å": {"Zn–In": 2.77, "Sr–Zn": 3.46}, "neighbours": {"Sr": "6 Zn at 3.46 Å and 6 In at 3.46 Å", "Zn": "3 In at 2.77 Å and 6 Sr at 3.46 Å", "In": "3 Zn at 2.77 Å and 6 Sr at 3.46 Å"}, "lowest_mixture_of_other_formulas": [{"formula": "SrIn", "space_group": "Fdd2", "share_of_atoms": 0.4, "formation_energy_eV_per_atom": -0.564, "structure_is_from": "the Materials Project"}, {"formula": "SrZn5", "space_group": "Pnma", "share_of_atoms": 0.4, "formation_energy_eV_per_atom": -0.26, "structure_is_from": "the Materials Project"}, {"formula": "SrIn2", "space_group": "P6_3/mmc", "share_of_atoms": 0.2, "formation_energy_eV_per_atom": -0.621, "structure_is_from": "the Materials Project"}], "energy_above_that_mixture_meV_per_atom": 30}, "notes_on_the_results": {"notes": ["Another structure of this formula, one from OQMD in space group Pnma, lies 26 meV per atom below the crystal. That structure has a formation energy of −0.450 eV per atom and 26.5 Å³ per atom, and is listed with 12 atoms in its primitive cell. On its own mesh of k-points, that structure's gap is zero in r²SCAN.", "No lower state came from starting with parallel spins."]}, "run_times": {"relaxation_and_ground_state": ["The learned potential PET-MAD, first guess at the structure, which DFT may not use (6 atoms): 12 s on 4 vCPUs (Intel Xeon).", "r²SCAN single point, 5 runs (6 atoms): from 6 s (320 k-points, light settings) to 17 s (600 k-points) on 4 vCPUs (Intel Xeon), summing to 67 s.", "r²SCAN relaxation (6 atoms, 320 k-points, 4 steps): 19 s on 4 vCPUs (Intel Xeon).", "r²SCAN single point with band energies (6 atoms, 320 k-points, bands at 128 k-points): 12 s on 4 vCPUs (Intel Xeon).", "Together these used 7.3 vCPU-minutes."]}}